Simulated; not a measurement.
{"series": "On β-ZrF₄(-111), SiL₄ hands one L to one Zr atom, and leaves with one of the surface's halogen atoms", "what_changes": "the ligand L", "about": "These values are gathered from the members' own records, and the series may have further members that aren't given here. A pair of members is compared in the methods that have both. The methods disagree on it if two put it in opposite orders, each by more than any stated margin, and it's otherwise too close to tell if one is within that margin. Signs are counted likewise. A percentage is null where the mean size is within the margin. Agreement between methods doesn't show that they're right.", "quantities": [{"quantity": "the barrier from the lowest earlier minimum on the surface to the saddle, in eV", "methods_and_checks": ["A model of a step in thermal atomic layer etching. Materials and reagents are varied systematically, so this pair needn't be a known or workable etch. A star marks what is bound to the surface. Each gas is the one written molecule, though some would condense or form dimers, as those of Al and Ga do strongly. Plane-wave PAW DFT on slabs in the DFT code, with no zero-point terms. A learned potential proposed the structures, r²SCAN+rVV10 converged them, and any other method is a single point on those. This sort missed our check against the temperatures at which chlorosilanes begin to exchange Cl for F on fluoride powders, which tests only an order. Over 14 cases, the path's highest point over the free reagent in r²SCAN+rVV10 put 16 of 22 like pairs (73%) in the measured order, where the mark was 75% and chance gives 50%. No other reagent or sort of surface was tested. Si(CH₃)₄, which doesn't react, lay above SiCl₄ on 5 of the 5 fluorides that have both values, where the mark was 5 of 6. No single step's measured barrier was found. RPBE has no dispersion term, so can put a state that dispersion binds, as it does a large adsorbed molecule, far too high. The methods' agreement is therefore also counted without it. A search with twice the effort and another seed led DFT to a highest saddle or a product over 0.1 eV lower in 8 of 28 repeated cases (by up to 1.19 eV), and to another sort of outcome in 3. On bare oxides alone, it found a lower one in 4 of 7. "], "members": [{"member": "Br", "note": "F* + SiBr₄ → Br* + SiFBr₃. Si goes to a terminal F of the same Zr atom.", "r²SCAN+rVV10": 0.87, "HSE06-D3(BJ)": 1.01, "rev-vdW-DF2": 0.93, "RPBE": 1.0, "ωB97M-V": 0.96}, {"member": "CH₃", "note": "F* + Si(CH₃)₄ → CH₃* + SiF(CH₃)₃. Si goes to a terminal F of the same Zr atom.", "r²SCAN+rVV10": 1.86, "HSE06-D3(BJ)": 1.98, "rev-vdW-DF2": 1.89, "RPBE": 2.09, "ωB97M-V": 1.89}, {"member": "Cl", "note": "F* + SiCl₄ → Cl* + SiFCl₃. Si goes to a terminal F of the same Zr atom.", "r²SCAN+rVV10": 0.97, "HSE06-D3(BJ)": 1.03, "rev-vdW-DF2": 0.98, "RPBE": 0.93, "ωB97M-V": 1.03}], "agreement": {"margin": 0.03, "all methods but RPBE": {"on_each_member's_sign": {"agree": 3, "disagree": 0}, "on_each_pair's_order": {"agree": 2, "disagree": 0, "too_close_to_tell": 1}}, "all methods": {"on_each_member's_sign": {"agree": 3, "disagree": 0}, "on_each_pair's_order": {"agree": 2, "disagree": 1}}, "HSE06-D3(BJ) against r²SCAN+rVV10": {"on_each_member's_sign": {"agree": 3, "disagree": 0}, "on_each_pair's_order": {"agree": 2, "disagree": 0, "too_close_to_tell": 1}, "mean_difference": 0.107, "mean_absolute_difference_as_percent_of_the_mean_size": 8.6, "mean_absolute_difference_in_changes_between_members_as_percent_of_their_mean_size": 8.1}, "rev-vdW-DF2 against r²SCAN+rVV10": {"on_each_member's_sign": {"agree": 3, "disagree": 0}, "on_each_pair's_order": {"agree": 3, "disagree": 0}, "mean_difference": 0.0333, "mean_absolute_difference_as_percent_of_the_mean_size": 2.7, "mean_absolute_difference_in_changes_between_members_as_percent_of_their_mean_size": 5.1}, "ωB97M-V against r²SCAN+rVV10": {"on_each_member's_sign": {"agree": 3, "disagree": 0}, "on_each_pair's_order": {"agree": 3, "disagree": 0}, "mean_difference": 0.06, "mean_absolute_difference_as_percent_of_the_mean_size": 4.9, "mean_absolute_difference_in_changes_between_members_as_percent_of_their_mean_size": 6.1}, "RPBE against r²SCAN+rVV10": {"on_each_member's_sign": {"agree": 3, "disagree": 0}, "on_each_pair's_order": {"agree": 2, "disagree": 1}, "mean_difference": 0.107, "mean_absolute_difference_as_percent_of_the_mean_size": 10.8, "mean_absolute_difference_in_changes_between_members_as_percent_of_their_mean_size": 27.3}}}, {"quantity": "the largest rise on the whole way from the reactants to the products, any desorption included, in eV", "methods_and_checks": ["A model of a step in thermal atomic layer etching. Materials and reagents are varied systematically, so this pair needn't be a known or workable etch. A star marks what is bound to the surface. Each gas is the one written molecule, though some would condense or form dimers, as those of Al and Ga do strongly. Plane-wave PAW DFT on slabs in the DFT code, with no zero-point terms. A learned potential proposed the structures, r²SCAN+rVV10 converged them, and any other method is a single point on those. This sort missed our check against the temperatures at which chlorosilanes begin to exchange Cl for F on fluoride powders, which tests only an order. Over 14 cases, the path's highest point over the free reagent in r²SCAN+rVV10 put 16 of 22 like pairs (73%) in the measured order, where the mark was 75% and chance gives 50%. No other reagent or sort of surface was tested. Si(CH₃)₄, which doesn't react, lay above SiCl₄ on 5 of the 5 fluorides that have both values, where the mark was 5 of 6. No single step's measured barrier was found. RPBE has no dispersion term, so can put a state that dispersion binds, as it does a large adsorbed molecule, far too high. The methods' agreement is therefore also counted without it. A search with twice the effort and another seed led DFT to a highest saddle or a product over 0.1 eV lower in 8 of 28 repeated cases (by up to 1.19 eV), and to another sort of outcome in 3. On bare oxides alone, it found a lower one in 4 of 7. "], "members": [{"member": "Br", "note": "F* + SiBr₄ → Br* + SiFBr₃. Si goes to a terminal F of the same Zr atom.", "r²SCAN+rVV10": 0.87, "HSE06-D3(BJ)": 1.01, "rev-vdW-DF2": 0.93, "RPBE": 1.4, "ωB97M-V": 0.96}, {"member": "CH₃", "note": "F* + Si(CH₃)₄ → CH₃* + SiF(CH₃)₃. Si goes to a terminal F of the same Zr atom.", "r²SCAN+rVV10": 1.86, "HSE06-D3(BJ)": 1.98, "rev-vdW-DF2": 1.89, "RPBE": 2.46, "ωB97M-V": 1.89}, {"member": "Cl", "note": "F* + SiCl₄ → Cl* + SiFCl₃. Si goes to a terminal F of the same Zr atom.", "r²SCAN+rVV10": 0.97, "HSE06-D3(BJ)": 1.03, "rev-vdW-DF2": 0.98, "RPBE": 1.38, "ωB97M-V": 1.03}], "agreement": {"margin": 0.03, "all methods but RPBE": {"on_each_member's_sign": {"agree": 3, "disagree": 0}, "on_each_pair's_order": {"agree": 2, "disagree": 0, "too_close_to_tell": 1}}, "all methods": {"on_each_member's_sign": {"agree": 3, "disagree": 0}, "on_each_pair's_order": {"agree": 2, "disagree": 0, "too_close_to_tell": 1}}, "HSE06-D3(BJ) against r²SCAN+rVV10": {"on_each_member's_sign": {"agree": 3, "disagree": 0}, "on_each_pair's_order": {"agree": 2, "disagree": 0, "too_close_to_tell": 1}, "mean_difference": 0.107, "mean_absolute_difference_as_percent_of_the_mean_size": 8.6, "mean_absolute_difference_in_changes_between_members_as_percent_of_their_mean_size": 8.1}, "rev-vdW-DF2 against r²SCAN+rVV10": {"on_each_member's_sign": {"agree": 3, "disagree": 0}, "on_each_pair's_order": {"agree": 3, "disagree": 0}, "mean_difference": 0.0333, "mean_absolute_difference_as_percent_of_the_mean_size": 2.7, "mean_absolute_difference_in_changes_between_members_as_percent_of_their_mean_size": 5.1}, "ωB97M-V against r²SCAN+rVV10": {"on_each_member's_sign": {"agree": 3, "disagree": 0}, "on_each_pair's_order": {"agree": 3, "disagree": 0}, "mean_difference": 0.06, "mean_absolute_difference_as_percent_of_the_mean_size": 4.9, "mean_absolute_difference_in_changes_between_members_as_percent_of_their_mean_size": 6.1}, "RPBE against r²SCAN+rVV10": {"on_each_member's_sign": {"agree": 3, "disagree": 0}, "on_each_pair's_order": {"agree": 2, "disagree": 0, "too_close_to_tell": 1}, "mean_difference": 0.513, "mean_absolute_difference_as_percent_of_the_mean_size": 41.6, "mean_absolute_difference_in_changes_between_members_as_percent_of_their_mean_size": 19.2}}}, {"quantity": "the saddle's energy from the gas, in eV", "methods_and_checks": ["A model of a step in thermal atomic layer etching. Materials and reagents are varied systematically, so this pair needn't be a known or workable etch. A star marks what is bound to the surface. Each gas is the one written molecule, though some would condense or form dimers, as those of Al and Ga do strongly. Plane-wave PAW DFT on slabs in the DFT code, with no zero-point terms. A learned potential proposed the structures, r²SCAN+rVV10 converged them, and any other method is a single point on those. This sort missed our check against the temperatures at which chlorosilanes begin to exchange Cl for F on fluoride powders, which tests only an order. Over 14 cases, the path's highest point over the free reagent in r²SCAN+rVV10 put 16 of 22 like pairs (73%) in the measured order, where the mark was 75% and chance gives 50%. No other reagent or sort of surface was tested. Si(CH₃)₄, which doesn't react, lay above SiCl₄ on 5 of the 5 fluorides that have both values, where the mark was 5 of 6. No single step's measured barrier was found. RPBE has no dispersion term, so can put a state that dispersion binds, as it does a large adsorbed molecule, far too high. The methods' agreement is therefore also counted without it. A search with twice the effort and another seed led DFT to a highest saddle or a product over 0.1 eV lower in 8 of 28 repeated cases (by up to 1.19 eV), and to another sort of outcome in 3. On bare oxides alone, it found a lower one in 4 of 7. "], "members": [{"member": "Br", "note": "F* + SiBr₄ → Br* + SiFBr₃. Si goes to a terminal F of the same Zr atom.", "r²SCAN+rVV10": 0.36, "HSE06-D3(BJ)": 0.36, "rev-vdW-DF2": 0.54, "RPBE": 1.4, "ωB97M-V": 0.42}, {"member": "CH₃", "note": "F* + Si(CH₃)₄ → CH₃* + SiF(CH₃)₃. Si goes to a terminal F of the same Zr atom.", "r²SCAN+rVV10": 1.36, "HSE06-D3(BJ)": 1.43, "rev-vdW-DF2": 1.5, "RPBE": 2.46, "ωB97M-V": 1.38}, {"member": "Cl", "note": "F* + SiCl₄ → Cl* + SiFCl₃. Si goes to a terminal F of the same Zr atom.", "r²SCAN+rVV10": 0.42, "HSE06-D3(BJ)": 0.45, "rev-vdW-DF2": 0.58, "RPBE": 1.38, "ωB97M-V": 0.47}], "agreement": {"margin": 0.03, "all methods but RPBE": {"on_each_member's_sign": {"agree": 3, "disagree": 0}, "on_each_pair's_order": {"agree": 3, "disagree": 0}}, "all methods": {"on_each_member's_sign": {"agree": 3, "disagree": 0}, "on_each_pair's_order": {"agree": 2, "disagree": 0, "too_close_to_tell": 1}}, "HSE06-D3(BJ) against r²SCAN+rVV10": {"on_each_member's_sign": {"agree": 3, "disagree": 0}, "on_each_pair's_order": {"agree": 3, "disagree": 0}, "mean_difference": 0.0333, "mean_absolute_difference_as_percent_of_the_mean_size": 4.7, "mean_absolute_difference_in_changes_between_members_as_percent_of_their_mean_size": 7.0}, "rev-vdW-DF2 against r²SCAN+rVV10": {"on_each_member's_sign": {"agree": 3, "disagree": 0}, "on_each_pair's_order": {"agree": 3, "disagree": 0}, "mean_difference": 0.16, "mean_absolute_difference_as_percent_of_the_mean_size": 22.4, "mean_absolute_difference_in_changes_between_members_as_percent_of_their_mean_size": 4.0}, "ωB97M-V against r²SCAN+rVV10": {"on_each_member's_sign": {"agree": 3, "disagree": 0}, "on_each_pair's_order": {"agree": 3, "disagree": 0}, "mean_difference": 0.0433, "mean_absolute_difference_as_percent_of_the_mean_size": 6.1, "mean_absolute_difference_in_changes_between_members_as_percent_of_their_mean_size": 4.0}, "RPBE against r²SCAN+rVV10": {"on_each_member's_sign": {"agree": 3, "disagree": 0}, "on_each_pair's_order": {"agree": 2, "disagree": 0, "too_close_to_tell": 1}, "mean_difference": 1.03, "mean_absolute_difference_as_percent_of_the_mean_size": 144.9, "mean_absolute_difference_in_changes_between_members_as_percent_of_their_mean_size": 14.0}}}, {"quantity": "the adsorption energy, in eV", "methods_and_checks": ["A model of a step in thermal atomic layer etching. Materials and reagents are varied systematically, so this pair needn't be a known or workable etch. A star marks what is bound to the surface. Each gas is the one written molecule, though some would condense or form dimers, as those of Al and Ga do strongly. Plane-wave PAW DFT on slabs in the DFT code, with no zero-point terms. A learned potential proposed the structures, r²SCAN+rVV10 converged them, and any other method is a single point on those. This sort missed our check against the temperatures at which chlorosilanes begin to exchange Cl for F on fluoride powders, which tests only an order. Over 14 cases, the path's highest point over the free reagent in r²SCAN+rVV10 put 16 of 22 like pairs (73%) in the measured order, where the mark was 75% and chance gives 50%. No other reagent or sort of surface was tested. Si(CH₃)₄, which doesn't react, lay above SiCl₄ on 5 of the 5 fluorides that have both values, where the mark was 5 of 6. No single step's measured barrier was found. RPBE has no dispersion term, so can put a state that dispersion binds, as it does a large adsorbed molecule, far too high. The methods' agreement is therefore also counted without it. A search with twice the effort and another seed led DFT to a highest saddle or a product over 0.1 eV lower in 8 of 28 repeated cases (by up to 1.19 eV), and to another sort of outcome in 3. On bare oxides alone, it found a lower one in 4 of 7. "], "members": [{"member": "Br", "note": "F* + SiBr₄ → Br* + SiFBr₃.", "r²SCAN+rVV10": -0.51, "HSE06-D3(BJ)": -0.65, "rev-vdW-DF2": -0.4, "RPBE": 0.4, "ωB97M-V": -0.54}, {"member": "CH₃", "note": "F* + Si(CH₃)₄ → CH₃* + SiF(CH₃)₃.", "r²SCAN+rVV10": -0.5, "HSE06-D3(BJ)": -0.55, "rev-vdW-DF2": -0.39, "RPBE": 0.37, "ωB97M-V": -0.5}, {"member": "Cl", "note": "F* + SiCl₄ → Cl* + SiFCl₃.", "r²SCAN+rVV10": -0.55, "HSE06-D3(BJ)": -0.59, "rev-vdW-DF2": -0.39, "RPBE": 0.45, "ωB97M-V": -0.56}], "agreement": {"margin": 0.03, "all methods but RPBE": {"on_each_member's_sign": {"agree": 3, "disagree": 0}, "on_each_pair's_order": {"agree": 0, "disagree": 1, "too_close_to_tell": 2}}, "all methods": {"on_each_member's_sign": {"agree": 0, "disagree": 3}, "on_each_pair's_order": {"agree": 0, "disagree": 2, "too_close_to_tell": 1}}, "HSE06-D3(BJ) against r²SCAN+rVV10": {"on_each_member's_sign": {"agree": 3, "disagree": 0}, "on_each_pair's_order": {"agree": 1, "disagree": 1, "too_close_to_tell": 1}, "mean_difference": -0.0767, "mean_absolute_difference_as_percent_of_the_mean_size": 14.7, "mean_absolute_difference_in_changes_between_members_as_percent_of_their_mean_size": 200.0}, "rev-vdW-DF2 against r²SCAN+rVV10": {"on_each_member's_sign": {"agree": 3, "disagree": 0}, "on_each_pair's_order": {"agree": 0, "disagree": 0, "too_close_to_tell": 3}, "mean_difference": 0.127, "mean_absolute_difference_as_percent_of_the_mean_size": 24.4, "mean_absolute_difference_in_changes_between_members_as_percent_of_their_mean_size": 100.0}, "ωB97M-V against r²SCAN+rVV10": {"on_each_member's_sign": {"agree": 3, "disagree": 0}, "on_each_pair's_order": {"agree": 1, "disagree": 0, "too_close_to_tell": 2}, "mean_difference": -0.0133, "mean_absolute_difference_as_percent_of_the_mean_size": 2.6, "mean_absolute_difference_in_changes_between_members_as_percent_of_their_mean_size": 60.0}, "RPBE against r²SCAN+rVV10": {"on_each_member's_sign": {"agree": 0, "disagree": 3}, "on_each_pair's_order": {"agree": 0, "disagree": 2, "too_close_to_tell": 1}, "mean_difference": 0.927, "mean_absolute_difference_as_percent_of_the_mean_size": 178.2, "mean_absolute_difference_in_changes_between_members_as_percent_of_their_mean_size": 260.0}}}, {"quantity": "the reaction energy, in eV", "methods_and_checks": ["A model of a step in thermal atomic layer etching. Materials and reagents are varied systematically, so this pair needn't be a known or workable etch. A star marks what is bound to the surface. Each gas is the one written molecule, though some would condense or form dimers, as those of Al and Ga do strongly. Plane-wave PAW DFT on slabs in the DFT code, with no zero-point terms. A learned potential proposed the structures, r²SCAN+rVV10 converged them, and any other method is a single point on those. This sort missed our check against the temperatures at which chlorosilanes begin to exchange Cl for F on fluoride powders, which tests only an order. Over 14 cases, the path's highest point over the free reagent in r²SCAN+rVV10 put 16 of 22 like pairs (73%) in the measured order, where the mark was 75% and chance gives 50%. No other reagent or sort of surface was tested. Si(CH₃)₄, which doesn't react, lay above SiCl₄ on 5 of the 5 fluorides that have both values, where the mark was 5 of 6. No single step's measured barrier was found. RPBE has no dispersion term, so can put a state that dispersion binds, as it does a large adsorbed molecule, far too high. The methods' agreement is therefore also counted without it. A search with twice the effort and another seed led DFT to a highest saddle or a product over 0.1 eV lower in 8 of 28 repeated cases (by up to 1.19 eV), and to another sort of outcome in 3. On bare oxides alone, it found a lower one in 4 of 7. "], "members": [{"member": "Br", "note": "F* + SiBr₄ → Br* + SiFBr₃.", "r²SCAN+rVV10": -0.28, "HSE06-D3(BJ)": -0.24, "rev-vdW-DF2": -0.18, "RPBE": -0.08, "ωB97M-V": -0.23}, {"member": "CH₃", "note": "F* + Si(CH₃)₄ → CH₃* + SiF(CH₃)₃.", "r²SCAN+rVV10": 0.8, "HSE06-D3(BJ)": 0.82, "rev-vdW-DF2": 0.87, "RPBE": 0.95, "ωB97M-V": 0.8}, {"member": "Cl", "note": "F* + SiCl₄ → Cl* + SiFCl₃.", "r²SCAN+rVV10": -0.27, "HSE06-D3(BJ)": -0.24, "rev-vdW-DF2": -0.19, "RPBE": -0.11, "ωB97M-V": -0.23}], "agreement": {"margin": 0.03, "all methods but RPBE": {"on_each_member's_sign": {"agree": 3, "disagree": 0}, "on_each_pair's_order": {"agree": 2, "disagree": 0, "too_close_to_tell": 1}}, "all methods": {"on_each_member's_sign": {"agree": 3, "disagree": 0}, "on_each_pair's_order": {"agree": 2, "disagree": 0, "too_close_to_tell": 1}}, "HSE06-D3(BJ) against r²SCAN+rVV10": {"on_each_member's_sign": {"agree": 3, "disagree": 0}, "on_each_pair's_order": {"agree": 2, "disagree": 0, "too_close_to_tell": 1}, "mean_difference": 0.03, "mean_absolute_difference_as_percent_of_the_mean_size": 6.7, "mean_absolute_difference_in_changes_between_members_as_percent_of_their_mean_size": 1.9}, "rev-vdW-DF2 against r²SCAN+rVV10": {"on_each_member's_sign": {"agree": 3, "disagree": 0}, "on_each_pair's_order": {"agree": 2, "disagree": 0, "too_close_to_tell": 1}, "mean_difference": 0.0833, "mean_absolute_difference_as_percent_of_the_mean_size": 18.5, "mean_absolute_difference_in_changes_between_members_as_percent_of_their_mean_size": 2.8}, "ωB97M-V against r²SCAN+rVV10": {"on_each_member's_sign": {"agree": 3, "disagree": 0}, "on_each_pair's_order": {"agree": 2, "disagree": 0, "too_close_to_tell": 1}, "mean_difference": 0.03, "mean_absolute_difference_as_percent_of_the_mean_size": 6.7, "mean_absolute_difference_in_changes_between_members_as_percent_of_their_mean_size": 4.6}, "RPBE against r²SCAN+rVV10": {"on_each_member's_sign": {"agree": 3, "disagree": 0}, "on_each_pair's_order": {"agree": 2, "disagree": 0, "too_close_to_tell": 1}, "mean_difference": 0.17, "mean_absolute_difference_as_percent_of_the_mean_size": 37.8, "mean_absolute_difference_in_changes_between_members_as_percent_of_their_mean_size": 4.6}}}]}